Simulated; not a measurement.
{"formula": "SbP2O6", "space_group": "Cmcm", "property": "surface energy and work function", "of": {"face": "(1 1 0)", "termination": "O, with P at 1.44 Å beneath it as cut"}, "method": {"name": "r²SCAN on a slab", "program": "dft", "known_error": "In our r²SCAN tests, work functions were 0.2 eV too low on average and up to 0.7 (37 faces of 16 crystals), and five elements' mean surface energies within 21% of measurement; compounds' are untested."}, "notes": ["The surface stress is rough: in our test on one face of a metal, it went from 0.8 to 1.9 N/m with the mesh and the thickness.", "The cut isn't flat, but goes round some atoms.", "The cut breaks 5.6 Sb–O (2.23 Å) bonds per nm², for the two new faces together.", "The slab is bare and stoichiometric. A learned potential (PET-OMat) chose its cut and starting positions, from which r²SCAN relaxed it. A reconstruction may have been missed, and no other thickness was tried.", "The values leave out spin–orbit coupling."], "caution": "Some of these results are doubtful; see the notes after them.", "values": {"surface_energy_J_per_m2": 0.31, "work_function_eV": null, "tensile_surface_stress_averaged_over_directions_N_per_m": -0.5, "outer_atoms_move_out_from_slab_middle_A": {"O": -0.14}}, "structure": {"cell": {"a": 11.105, "b": 8.945, "c": 5.031}, "sites": [["Sb", "4c", 0, 0.0867, 0.25], ["P", "8g", 0.1978, 0.413, 0.25], ["O", "8e", 0.3587, 0, 0], ["O", "8g", 0.1446, 0.2597, 0.25], ["O", "8g", 0.1689, 0.9242, 0.25]], "relaxed_in": "r²SCAN", "starting_structure": "a calculated one from the Alexandria database", "slab": {"atoms": 36, "thickness_A": 13.9, "surface_cell": {"a": 5.03, "b": 7.13, "gamma": 90.0}}}, "ground_state": {"method": "r²SCAN", "program": "dft", "energy_above_hull_meV_per_atom": 95, "magnetic_order": "none"}, "notes_on_the_results": {"notes": ["The crystal has next to no gap, but the slab has one of 0.66 eV, and its Fermi level is taken at the middle of that. So its levels are unreliable, and aren't given as values.", "By its gap, even the slab's middle seems to have lost the crystal's carriers. So the surface energy and stress may depend on the slab's thickness, and needn't be a thick crystal's.", "The atoms of so soft a crystal can stay where the learned potential left them, with forces under the limit, so the outer atoms' moves are unsure.", "Another cut of this face gives 0.44 J/m².", "The remaining notes are on the crystal's structure and ground state.", "The ground state's bands, in r²SCAN, touch or overlap only slightly, and that functional can close a real gap."]}, "run_times": {"this_property": ["The learned potential PET-OMat, first guess at the structure, which DFT may not use (18 atoms): 8 s on 4 vCPUs (AMD EPYC).", "The learned potential PET-OMat, screening and relaxations of candidate slabs, 4 runs: from 2.5 min (at most 112 atoms, 1 face) to 12 min (at most 112 atoms, 12 faces) on 16 vCPUs (AMD EPYC), summing to 30 min.", "r²SCAN relaxation in a fixed cell, 4 runs (cell with vacuum): from 35 s (36 atoms, 48 k-points, 9 steps) to 2.7 min (54 atoms, 30 k-points, 8 steps) on 16 vCPUs, summing to 7.0 min.", "r²SCAN single point, 7 runs: from 31 s (18 atoms, 880 k-points) to 1.7 min (72 atoms, 42 k-points, cell with vacuum) on 16 vCPUs, summing to 7.3 min.", "r²SCAN single point with band energies, 2 runs (cell with vacuum): 69 s (36 atoms, 88 k-points, bands at 22 k-points) and 2.3 min (54 atoms, 56 k-points, bands at 20 k-points) on 16 vCPUs (Intel Xeon).", "Together these used 13 vCPU-hours.", "These runs were for 4 cuts of its faces together."]}}